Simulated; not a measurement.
{"property": "capture of carriers at a defect's level", "host": "Hf₀.₅Zr₀.₅O₂ in hafnia's polar orthorhombic form, with Hf and Zr in alternate (001) planes", "formula": "HfZrO4", "space_group": "Pc", "defect": "Sr on a site of Hf next to Y on a site of Zr", "symbol": "Sr_Hf–Y_Zr", "level": "(+1/0)", "series": ["Capture at the levels of Sr_Hf–Y_Zr in Hf₀.₅Zr₀.₅O₂ in hafnia's polar orthorhombic form, with Hf and Zr in alternate (001) planes", "Capture at the (+1/0) level of Sr_Hf in Hf₀.₅Zr₀.₅O₂ in hafnia's polar orthorhombic form, with Hf and Zr in alternate (001) planes, alone and with a neighbouring defect", "Capture at the (+1/0) level of Y_Zr in Hf₀.₅Zr₀.₅O₂ in hafnia's polar orthorhombic form, with Hf and Zr in alternate (001) planes, alone and with a neighbouring defect"], "method": "Every value is calculated by DFT, and not measured, in our plane-wave PAW DFT code. Each is under its method's name: the screened hybrid HSE06; DD-r²SCAN, which is r²SCAN with a share of 1/ε∞ = 0.205 of unscreened exact exchange; the middle-range hybrid HISS; or plain r²SCAN, whose gap is too narrow. The cell has 144 sites, on r²SCAN's lattice, with one mean-value k-point and smooth cutoffs centred on 510 eV (HSE06 and HISS) and 540 eV (DD-r²SCAN and r²SCAN). Each charge's start came from a search of many sites, shapes and spins in r²SCAN and HSE06, on an earlier build. HSE06 relaxed those starts. To find two states that a downhill path joins, one charge's structure is then given the other charge and relaxed. Each method relaxed both states at those spins, and followed each along the line through the minima, with closed shells kept unpolarised. Lower electronic states were searched for at both minima's structures, and not at the other points. The points take a looser SCF tolerance than the default, which moved a test's energy by under 0.2 meV. Where the carrier leaves its orbital on the defect, the difference of the two curves is extended as a straight line. Levels have Kumagai and Oba's correction (Phys. Rev. B 89, 195205), and count from that method's own band edges. The ions beyond the cell are added, as a second vibration that a point charge displaces, to the relaxation energies, Huang–Rhys factors, light, barriers and cross-sections. Cross-sections follow Alkauskas, Yan and Van de Walle (Phys. Rev. B 90, 075202), on each method's anharmonic curves. All take HSE06's electron–phonon coupling with the bands within 26 meV of the edge, uncorrected for the cell's charge, and a point charge's Sommerfeld factor at HSE06's harmonic mean mass. That analysis is by our own code. There is no spin–orbit coupling, dispersion term, vibrational entropy or narrowing of the gap by vibrations.", "lab_check": {"result": "This kind missed most of the marks that were set before it was compared with measurements. Only its levels passed. The figures are HSE06's, mostly for Si, Ge and GaN, and no gate oxide or silicon nitride was checked.", "levels": "Passed in HSE06 and DD-r²SCAN, and missed in the other two. 55 of 57 were found, and missed by 0.13 eV on average (10% of the gap), and by up to 0.67. DD-r²SCAN's missed by 0.13, HISS's by 0.18 and r²SCAN's by 0.28. Differences within a host missed by 0.14 eV, which is 90% of their mean size, though those over 0.2 eV had the right sign in 93% of pairs. The only three in oxides (Ga₂O₃ and ZnO) were all about 0.4 eV too shallow (34 to 71% of their depth). HSE06's gaps of GaN and AlN are 8% too narrow, and the other hybrids' 5 to 16% too wide. Oxides' gaps may be further off.", "relaxation_energies": "Missed. 20 were too large by 0.17 eV on average (53% of the measured mean), as an offset and not a factor, and the other hybrids' were larger still. In GaN about 0.07 eV of that comes from how the measured ones are defined. Changes within a host were good to 28%, and those over 0.1 eV had the right sign in 96% of pairs. Ten phonon energies were 37% too low, largely as they leave out the ions beyond the cell.", "light": "Missed. All 16 energies were too low, by 0.45 eV on average (17%; DD-r²SCAN's missed by 12% and HISS's by 11%) and by up to 1.3 in ZnO, though changes over 0.2 eV within a host all had the right sign. Ten widths in GaN were within 11% on average, but their order was unreliable.", "cross_sections": "Missed badly. 30 of 44 got a value. The 16 that release under three times their relaxation energy were off by a median factor of 10, and by up to 10⁵. The other 14 were off by a median factor of about 6,000, and by up to 10¹⁰ or more, nearly all too low, as were all 7 at attractive centres.", "barriers": "Missed. The cross-sections' own had a value for only 11, which missed by 0.02 eV on average, or as much as their size. Of the 16 classical barriers on the curves, 8 were under 0.1 eV, and the rest were 0.12 to 2.3 eV. So a high barrier or a small cross-section here doesn't show that the real capture is slow."}, "known_error": "A random sample, of 69 levels of 25 defects, was repeated in HSE06 in a cell about twice as large, at one k-point. In gaps over 2 eV the levels moved by 0.3% of the gap on average, the relaxation energies by 1.5% of their mean and the barriers by 5% of theirs. In narrower gaps those were 1.3%, 7% and 27%, the last mostly in a few cases. Cross-sections typically moved under twofold, but at worst by over 10⁵ (in Ge). By the later, fuller set of those repeats, about one in nine distances between the minima, and one in seven Huang–Rhys factors, moved by 10% or more. Searching 26 crossings in all coordinates changed their barriers by about 20% of their mean, and lowered 5 by over 0.1 eV. In a small cell, VASP's HSE06 repeated 172 sums of the two relaxation energies to 0.3% of their mean in the wider gaps, and to 0.5% in the narrower. In one more it ended in another electronic state, and was 55% higher. A barrier that rests on an extended curve is rough. Searching 61 defects again, with three times the random moves, found a lower state at 7 of their 183 stable charges (4%).", "definitions": "Q is the mass-weighted distance along the straight line from the higher charge's minimum (x = 0) to the lower's (x = 1). A charge's relaxation energy is its energy at the other's structure above its own minimum. Its phonon energy is from the cell's curvature along Q about that minimum, and its Huang–Rhys factor counts the phonons in its relaxation. A barrier on the curves is the least classical energy at which the two states meet, with the carrier at its band's edge. Tunnelling or a crossing off the line can make a real activation energy far lower, and a repulsive centre's field adds to it. Marcus's is (released − λ)²/4λ, for the mean relaxation energy λ, where the two are within twofold. A capture is inverted if it releases more than the final charge's relaxation energy. Light's energies are vertical ones, between the level and that band's edge. They're given where they lie in the gap and both charges keep the carrier on the defect, and don't show that it glows. A width is at half height, for a Gaussian. It takes one vibration along the line for all those in the cell, and so is narrower than they would give wherever soft and stiff ones both take part. A cross-section is for direct capture by many phonons alone, into one final structure, and is the coefficient over √(3kT/m), with the density-of-states mass. It leaves out capture through excited or hydrogen-like states, other vibrations, Auger capture and light, so a real one can be far larger. The carrier is taken to be in its band, though many oxides trap holes by themselves. A host's atom between the sites, with an empty site beside it, has sometimes just swung aside by about 1 Å, with its bonds whole. A small v is a vacancy.", "notes_with_values_in_HSE06_unless_they_name_another_method": ["In this host HSE06 traps a hole with no defect, about 0.35 eV from its band's edge. So a defect binds one only by as much as its level is deeper than that.", "Some of these results are doubtful; see the notes after them."], "band_gap_eV": {"HSE06": 5.62, "DD-r²SCAN": 6.33, "HISS": 6.49, "r²SCAN": 4.47}, "level_above_valence_band_eV": {"HSE06": 0.68, "DD-r²SCAN": 1.04, "HISS": 1.08, "r²SCAN": 0.09}, "distance_between_the_minima_u½Å": {"HSE06": 3.59, "DD-r²SCAN": 3.59, "HISS": 3.64, "r²SCAN": 3.24}, "longest_move_of_an_atom_Å": {"HSE06": 0.36, "DD-r²SCAN": 0.34, "HISS": 0.27, "r²SCAN": 0.31}, "part_of_each_relaxation_energy_from_ions_beyond_the_cell_eV": 0.29, "states": [{"charge": 1, "net_spin_μB": 2, "structure_in_HSE06": "One Y lies on a 7-fold site of Zr, with 7 O at 2.12 to 2.36 Å. One Sr lies on a 7-fold site of Hf, with 8 O at 2.35 to 2.89 Å. Those two atoms are 3.65 Å apart.", "relaxation_is_a_rough_one_from_an_extended_curve_in": "HSE06, DD-r²SCAN, HISS and r²SCAN", "relaxation_energy_eV": {"HSE06": 1.29, "DD-r²SCAN": 1.22, "HISS": 1.41, "r²SCAN": 0.86}, "phonon_energy_meV": {"HSE06": 27, "DD-r²SCAN": 27, "HISS": 27, "r²SCAN": 23}, "Huang_Rhys_factor": {"HSE06": 41.0, "DD-r²SCAN": 38.0, "HISS": 46.0, "r²SCAN": 28.0}}, {"charge": 0, "net_spin_μB": 1, "structure_in_HSE06": "One O lies between the sites, with 1 O at 1.45 Å, 1 Hf at 2.08 Å, 1 Y at 2.23 Å and 1 Sr at 2.75 Å. One Y lies on a 7-fold site of Zr, with 8 O at 2.11 to 2.96 Å. One Sr lies on a 7-fold site of Hf, with 8 O at 2.33 to 2.83 Å. A 3-fold site of O is empty, 1.02 Å from the O, 2.33 Å from the Y and 1.77 Å from the Sr. Of the host's other atoms, these have drawn together: Hf–O from 3.28 to 2.27 Å.", "relaxation_energy_eV": {"HSE06": 1.53, "DD-r²SCAN": 1.56, "HISS": 1.51, "r²SCAN": 1.05}, "phonon_energy_meV": {"HSE06": 27, "DD-r²SCAN": 28, "HISS": 28, "r²SCAN": 27}, "Huang_Rhys_factor": {"HSE06": 49.0, "DD-r²SCAN": 49.0, "HISS": 47.0, "r²SCAN": 32.0}}], "electron_capture": {"reaction": "Sr_Hf–Y_Zr(+1) + e⁻ → Sr_Hf–Y_Zr(0)", "centre": "attractive", "energy_released_eV": {"HSE06": 4.93, "DD-r²SCAN": 5.29, "HISS": 5.41, "r²SCAN": 4.38}, "barrier_rests_on_an_extended_curve_in": "HSE06, DD-r²SCAN, HISS and r²SCAN", "barrier_on_the_curves_eV": {"r²SCAN": "over 2.5"}, "Marcus's_barrier_eV": {"HSE06": 2.19, "DD-r²SCAN": "over 2.5", "HISS": "over 2.5", "r²SCAN": "over 2.5"}, "emitted_light_eV": {"HSE06": 3.4, "DD-r²SCAN": 3.73, "HISS": 3.9, "r²SCAN": 3.33}, "its_width_at_0_K_eV": {"DD-r²SCAN": 0.6, "HISS": 0.57, "r²SCAN": 0.42}, "no_cross_section": "No usable electron–phonon coupling was obtained."}, "hole_capture": {"reaction": "Sr_Hf–Y_Zr(0) + h⁺ → Sr_Hf–Y_Zr(+1)", "centre": "neutral", "energy_released_eV": {"HSE06": 0.68, "DD-r²SCAN": 1.04, "HISS": 1.08, "r²SCAN": 0.09}, "barrier_rests_on_an_extended_curve_in": "HSE06, DD-r²SCAN, HISS and r²SCAN", "barrier_on_the_curves_eV": {"HSE06": 0.07, "DD-r²SCAN": 0.01, "HISS": 0.02}, "Marcus's_barrier_eV": {"HSE06": 0.09, "DD-r²SCAN": 0.02, "HISS": 0.03, "r²SCAN": 0.2}, "absorbed_light_that_frees_the_carrier_eV": {"HSE06": 2.22, "DD-r²SCAN": 2.6, "HISS": 2.59, "r²SCAN": 1.14}, "no_cross_section": "No usable electron–phonon coupling was obtained."}, "agreement_between_methods": {"the_level_lies": {"in the gap's lower half": "HSE06, DD-r²SCAN, HISS and r²SCAN"}, "the_lower_barrier_on_the_curves_is": {"the hole's": "HSE06, DD-r²SCAN, HISS and r²SCAN"}, "the_electron's_capture_is": {"inverted": "HSE06, DD-r²SCAN, HISS and r²SCAN"}, "the_hole's_capture_is": {"not inverted": "HSE06, DD-r²SCAN, HISS and r²SCAN"}, "range_of_λ_among_the_hybrids_as_percent_of_its_mean": 5}, "atoms_in_HSE06": {"orbital_that_takes_the_carrier": "By Löwdin's projections at x = 0.5 and one k-point, which can make like atoms differ, it has 44% on O14 (mostly p) and 34% on O12 (mostly p), and 11% on the half of the atoms that is furthest from the defect.", "bonds_and_near_distances_that_change_most_Å_from_+1_to_0": ["O12–O14 2.27 → 2.70", "O12–Y1 3.360 → 2.962", "O1–Sr1 3.251 → 3.437", "O12–O13 2.90 → 3.06", "O12–Sr1 2.490 → 2.359", "Zr1–O14 2.282 → 2.159", "O15–Hf1 2.140 → 2.244", "O14–Hf2 2.131 → 2.043"], "columns": "atom | place at x = 0, in Å from the defect's middle | move to x = 1, in Å | moments at x = 0 and 1, in μB | Bader charges likewise", "nearest_atoms": ["Y1 | -0.06 1.26 -1.32 | 0.05 -0.03 0.04 | 0.00 0.00 | 2.25 2.26", "Sr1 | 0.06 -1.26 1.32 | -0.06 0.00 0.04 | 0.03 0.01 | 1.63 1.62", "O1 | 0.73 -0.66 -1.80 | 0.00 0.03 -0.14 | 0.01 0.00 | -1.39 -1.38", "O3 | 1.52 2.32 -2.48 | 0.01 0.00 0.00 | 0.00 0.00 | -1.39 -1.40", "O4 | -1.11 1.12 0.64 | -0.01 0.03 0.00 | 0.00 0.00 | -0.76 -0.76", "O5 | 1.29 2.26 0.20 | 0.00 0.08 -0.02 | 0.01 0.00 | -1.40 -1.39", "O6 | -1.95 0.15 -1.94 | 0.01 -0.01 0.01 | 0.00 0.00 | -1.37 -1.37", "O7 | -1.32 -2.55 2.73 | -0.02 -0.02 0.03 | 0.01 0.00 | -1.37 -1.37", "O8 | -1.29 2.51 0.25 | -0.01 0.03 0.01 | 0.00 0.00 | -0.77 -0.76", "O9 | -1.53 -2.57 0.03 | -0.01 -0.01 0.00 | 0.00 0.00 | -1.38 -1.38", "O10 | 0.95 -0.23 3.35 | -0.01 -0.02 0.04 | 0.63 0.64 | -0.96 -0.95", "O11 | 1.36 -2.92 0.06 | -0.03 0.00 0.01 | 0.00 0.00 | -1.38 -1.39", "O12 | 2.23 -0.34 0.55 | -0.32 0.09 -0.12 | 0.42 0.00 | -1.11 -1.38", "Hf1 | 2.78 1.39 1.43 | 0.00 -0.12 -0.08 | -0.01 0.00 | 2.76 2.76", "O13 | 3.19 0.23 3.23 | 0.00 -0.04 -0.06 | 0.27 0.26 | -1.21 -1.23", "O14 | 4.44 0.18 0.70 | 0.11 0.07 0.00 | 0.49 0.01 | -1.07 -1.38", "Zr1 | 5.11 1.25 -1.20 | 0.00 -0.03 0.06 | 0.00 0.00 | 2.74 2.74", "Hf2 | 5.45 -1.56 1.41 | -0.03 0.09 -0.02 | 0.01 0.00 | 2.78 2.78", "O15 | 4.05 2.59 2.67 | -0.01 -0.01 0.00 | 0.00 0.00 | -1.39 -1.39"]}, "curves_in_HSE06": {"columns": "x | Q in u½Å | the cell's energy in eV above its own minimum, of Sr_Hf–Y_Zr(+1) | of Sr_Hf–Y_Zr(0). Brackets mark a point that the curve leaves out, as one charge's electrons are changing their state there or before it, and a dash one that wasn't obtained.", "points": ["-1.32 | -4.73 | 2.632 | (4.041)", "-1.01 | -3.62 | 1.431 | (2.809)", "-0.69 | -2.49 | 0.628 | (1.970)", "-0.37 | -1.34 | 0.167 | (1.469)", "0.00 | 0.00 | 0.000 | (1.247)", "0.25 | 0.90 | 0.065 | 0.693", "0.50 | 1.79 | 0.243 | 0.300", "0.75 | 2.69 | (0.502) | 0.073", "1.00 | 3.59 | (0.744) | 0.000", "1.34 | 4.82 | (0.857) | 0.133", "1.73 | 6.22 | (1.288) | 0.596", "2.13 | 7.63 | (2.061) | 1.404", "2.53 | 9.08 | (3.233) | 2.615"]}, "host_crystal": {"primitive_cell_Å": ["0.0000 5.0511 0.0000", "-0.0077 0.0000 5.0781", "5.2654 0.0000 -0.0080"], "supercell_matrix": [[-2, 1, -1], [1, -2, -1], [-1, -2, 1]], "nearest_image_Å": 12.5, "means_over_directions_in_r²SCAN": {"optical_permittivity": 4.88, "static_permittivity": 23.6, "mean_longitudinal_optical_phonon_meV": 83}, "masses_of_one_band_and_valley_in_HSE06": {"electron": {"density_of_states": 1.8, "harmonic_mean": 1.8}, "hole": {"density_of_states": 2.5, "harmonic_mean": 1.7}}}, "notes_on_the_results": {"notes_with_values_in_HSE06_unless_they_name_another_method": ["In HSE06 the carrier changes its orbital on the defect between the minima. The curves keep to one orbital, so barriers beyond that change are less sure.", "With no defect, this host traps two holes in HSE06 as an O–O bond, and this level is little deeper than that, if at all. "]}, "run_times": ["HSE06 relaxation and search for lower electronic states in our DFT code, 3 runs (144 atoms): 33 to 46 s each on one H100.", "HSE06 in our DFT code: both charges' relaxations, the points of both curves, and the searches for lower electronic states (144 atoms): 379 s on one H100.", "HSE06 relaxation of the perfect supercell, and band edges in the primitive cell, in our DFT code (144 atoms): 24 s on one H200.", "HSE06 electron–phonon couplings with the band edges in our DFT code (144 atoms): 104 s on one H100.", "DD-r²SCAN in our DFT code: both charges' relaxations, the points of both curves, and the searches for lower electronic states (144 atoms): 368 s on one H100.", "DD-r²SCAN relaxation of the perfect supercell, and band edges in the primitive cell, in our DFT code (144 atoms): 24 s on one H200.", "HISS in our DFT code: both charges' relaxations, the points of both curves, and the searches for lower electronic states (144 atoms): 445 s on one H100.", "HISS relaxation of the perfect supercell, and band edges in the primitive cell, in our DFT code (144 atoms): 34 s on one H200.", "r²SCAN in our DFT code: both charges' relaxations, the points of both curves, and the searches for lower electronic states (144 atoms): 1,539 s on 32 vCPUs (Intel Xeon 6975P-C).", "r²SCAN relaxation of the perfect supercell, and band edges in the primitive cell, in our DFT code (144 atoms): 17 s on 32 vCPUs (AMD EPYC)."]}